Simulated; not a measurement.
{"formula": "YFe2B2", "space_group": "P-1", "property": "Bader charges", "method": {"name": "r²SCAN, with Bader's analysis of the density", "program": "our DFT code", "known_error": "In our tests on over 100 crystals, our DFT code's and VASP's mean charges of an element differed by 0.01 e in the median, and by about 0.3 e at most, in perchlorates, where our DFT code's match a calculation with all the electrons."}, "notes": ["A Bader charge is not an oxidation state: in a salt it's usually smaller, and in an alloy it also counts how the atoms share the space.", "Our own script averages the atoms' charges, and gives any maximum of the density on a bond between two like atoms of a non-metal or metalloid to those atoms.", "Electrons between the atoms, as in an electride, count as an atom's unless the density has a maximum there.", "The remaining notes are on the crystal's structure and ground state.", "r²SCAN puts the magnetic metals Cr, Fe and Co too low in energy beside many of their compounds, so one that has been made can seem unstable, most of all where that element is among its competing phases.", "r²SCAN can give a metal moments that are too large, or that the real one lacks, and can choose the wrong order."], "caution": "The crystal's structure or ground state is in some doubt; see the notes after the results.", "structure": {"cell": {"a": 4.833, "b": 5.19, "c": 5.886, "alpha": 101.65, "beta": 104.94, "gamma": 112.27}, "sites": [["Y", "2i", 0.1572, 0.4256, 0.2711], ["Fe", "2i", 0.1551, 0.1665, 0.7414], ["Fe", "2i", 0.4261, 0.0041, 0.1722], ["B", "2i", 0.3204, 0.0116, 0.4873], ["B", "2i", 0.4246, 0.616, 0.9451]], "relaxed_in": "r²SCAN", "starting_structure": "a guess, made by putting other elements into another crystal's structure, and relaxing or resizing it with learned potentials"}, "values": {"mean_charges_e": {"Y": 1.69, "Fe": 0.07, "B": -0.91}, "mean_basin_volumes_Å3": {"Y": 14.5, "Fe": 12.7, "B": 11.2}}, "ground_state": {"method": "r²SCAN", "program": "our DFT code", "energy_above_hull_meV_per_atom": 61, "magnetic_order": "antiferromagnetic"}, "notes_on_the_results": {"notes": ["The remaining notes are on the crystal's structure and ground state.", "The crystal's relaxation began in space group C2/c with 10 atoms in the primitive cell, and didn't keep that symmetry.", "Another structure of this formula, a measured one (COD 1510693) in space group I4/mmm, lies 13 meV per atom below the crystal.", "Against the structure on which the magnetic orders were first compared, the lowest one's relaxation strains the crystal by up to 5.8% and shifts atoms by up to 0.33 Å."]}, "run_times": {"this_property": ["Our DFT code, r²SCAN single point with Bader charges (20 atoms, 350 k-points, spin-polarised): 86 s on 16 vCPUs (AMD EPYC)."]}}